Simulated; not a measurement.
{"formula": "Y2NS", "space_group": "R-3m", "property": "surface energy and work function", "of": {"face": "(1 0 -1 1)", "terminations": ["half a plane of Y, with S at 0.73 Å beneath it as cut", "half a plane of Y, with N at 0.82 Å beneath it as cut"]}, "method": {"name": "r²SCAN on a slab", "program": "dft", "known_error": "In our r²SCAN tests, work functions were 0.2 eV too low on average and up to 0.7 (37 faces of 16 crystals), and five elements' mean surface energies within 21% of measurement; compounds' are untested."}, "notes": ["The surface stress is rough: in our test on one face of a metal, it went from 0.8 to 1.9 N/m with the mesh and the thickness.", "The cut leaves half of one plane on each side, and a face that ends in a whole plane can have very different values.", "The cut breaks 28.4 Y–Y (3.34 to 3.63 Å), 10.9 Y–N (2.47 Å) and 10.9 Y–S (2.77 Å) bonds per nm², for the two new faces together.", "The slab's two sides differ, so its energy and stress are their means, and any pair of numbers is in the order of the terminations.", "The slab is bare and stoichiometric. A learned potential (PET-OMat) chose its cut and starting positions, from which r²SCAN relaxed it, with its middle held. A reconstruction may have been missed, and no other thickness was tried."], "structure": {"cell": {"a": 3.626, "c": 18.68}, "sites": [["Y", "6c", 0, 0, 0.2636], ["N", "3a", 0, 0, 0], ["S", "3b", 0, 0, 0.5]], "relaxed_in": "r²SCAN", "starting_structure": "a calculated one from the Alexandria database", "slab": {"atoms": 40, "thickness_A": 15.5, "surface_cell": {"a": 6.57, "b": 7.25, "gamma": 74.0}}}, "values": {"mean_surface_energy_J_per_m2": 1.47, "work_function_eV": [2.96, 2.61], "mean_tensile_surface_stress_averaged_over_directions_N_per_m": 0.8, "outer_atoms_move_out_from_slab_middle_A": [{"Y": -0.18}, {"Y": -0.15}]}, "ground_state": {"method": "r²SCAN", "program": "dft", "energy_above_hull_meV_per_atom": 9, "magnetic_order": "none"}, "notes_on_the_results": {"notes": ["Another cut of this face gives 1.5 J/m², as the mean of its two sides.", "Another cut of this face gives 1.35 J/m²."]}, "run_times": {"this_property": ["The learned potential PET-OMat, first guess at the structure, which DFT may not use (4 atoms): 8 s on 4 vCPUs (AMD EPYC).", "The learned potential PET-OMat, screening and relaxations of candidate slabs, 3 runs (at most 112 atoms): from 24 s (1 face) to 1.9 min (13 faces) on 16 vCPUs (AMD EPYC), summing to 2.9 min.", "r²SCAN relaxation in a fixed cell, 5 runs (cell with vacuum): from 20 s (16 atoms, 60 k-points, 7 steps) to 2.8 min (40 atoms, 30 k-points, 6 steps) on 16 vCPUs (Intel Xeon), summing to 6.1 min.", "r²SCAN single point, 7 runs: from 22 s (16 atoms, 135 k-points, cell with vacuum) to 3.1 min (40 atoms, 72 k-points, cell with vacuum) on 16 vCPUs (Intel Xeon), summing to 8.3 min.", "r²SCAN single point, 2 runs (4 atoms): 65 s (2,835 k-points) and 67 s (3,000 k-points) on 4 vCPUs (Intel Xeon).", "Together these used 4.8 vCPU-hours.", "These runs were for 5 cuts of its faces together."]}}